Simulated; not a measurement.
{"formula": "Pr2Ni2Sn", "space_group": "Immm", "property": "phonon-limited electrical resistivity", "method": {"name": "Harmonic phonons and their coupling to the electrons by linear response in r²SCAN, without spin–orbit coupling, and then the Boltzmann equation, whose result our own script scales to the converged plasma energy", "program": "our DFT code", "known_error": "In our tests it gave 0.35 to 1.6 times the measured resistivities of 37 compounds, and typically 0.85 times, but no crystal in those tests has 4f moments."}, "notes": ["The mesh of phonons stands for a supercell 12 Å wide. The electrons' smearing of 0.4 eV, with which the phonons were calculated, can hide a weak charge-density wave. For the sums over the Fermi surface, the phonons and their coupling were interpolated onto a much denser mesh.", "The resistivity that is given without an axis is the inverse of the conductivity's mean over directions, the mean free path is a mean too, and the plasma energy a root mean square.", "Spin fluctuations are left out, and if they are strong here they would add to the resistivity. The 4f moments of Pr, which would scatter the carriers too, are left out.", "In our tests on 20 superconductors, λ in r²SCAN was typically 1.5 times the value inferred from experiment.", "The remaining notes are on the crystal's structure and ground state.", "Pr is calculated as trivalent, with its 4f electrons held in the core, so their moment and levels are left out. Its PAW file is pslibrary's, regenerated with an added f projector that was set by agreement with VASP.", "The ground state's values with spin–orbit coupling are our DFT code's without it, plus the changes that VASP finds in r²SCAN, since our DFT code can't add it with our PAW files that hold 4f electrons in the core."], "caution": "Some of these results are doubtful; see the notes after them.", "values": {"resistivity_300K_microohm_cm": 57, "resistivity_by_axis_300K_microohm_cm": {"a": 45, "b": 66, "c": 64}, "resistivity_rise_300K_percent_per_K": 0.34, "resistivity_77K_microohm_cm": 12, "resistivity_of_8nm_wire_along_best_of_three_axes_300K_microohm_cm": 62, "current_weighted_mean_free_path_300K_nm": 3.9, "drude_lifetime_300K_fs": 8.4, "electronic_thermal_conductivity_by_wiedemann_franz_300K_W_per_m_K": 13, "plasma_energy_eV": 3.2, "plasma_energy_by_axis_eV": {"a": 3.5, "b": 3.0, "c": 3.0}, "root_mean_square_fermi_speed_1e6_m_per_s": 0.39, "states_of_both_spins_at_fermi_level_per_eV_per_atom": 0.57, "electron_phonon_coupling_lambda": 0.48, "transport_electron_phonon_coupling": 0.5, "phonon_energy_below_which_half_of_the_transport_coupling_lies_meV": 9.9, "phonon_energy_below_which_half_of_the_resistivity_at_77K_lies_meV": 8.9}, "structure": {"cell": {"a": 4.351, "b": 5.735, "c": 8.731}, "sites": [["Pr", "4i", 0, 0, 0.2983], ["Ni", "4g", 0, 0.2895, 0], ["Sn", "2b", 0, 0.5, 0.5]], "relaxed_in": "r²SCAN", "starting_structure": "a calculated one from the Materials Project"}, "ground_state": {"method": "r²SCAN", "program": "our DFT code", "energy_above_hull_meV_per_atom": 48, "magnetic_order_without_4f_moments": "none"}, "notes_on_the_results": {"notes": ["The density of states is averaged over much less than 0.1 eV, and a mean over that range differs from it.", "In μΩ cm, the resistivity is 1207 times the transport coupling, λ_tr, over the square of the plasma energy in eV, times 0.98 for how fully 300 K excites the phonons, and times 0.98 for the rest: the current favours the states that scatter least, and the bands change within kT of the Fermi level. The rise with temperature and the value at 77 K are by Ziman's formula, which at 77 K lay 10 to 80% above the full Boltzmann equation in our tests.", "The wire is a square one along a, the best of three directions at right angles, whose walls scatter every electron diffusely. Wires in other directions may differ: in our two tests on cubic metals, they gave up to 7% more in NiAl, and about twice as much in ReO₃.", "The mean free path isn't scaled to the converged plasma energy, and its convergence with the mesh for the Fermi surface wasn't checked. With an eighth of the points on the mesh for the Fermi surface, the resistivity comes out within 1%, and the wire's differs by under 1%. The full mesh's density of states is within 3% of the converged one. The phonons' own mesh wasn't refined. At q = (0, 0.5, 0.5) and q = (0.5, 0, 0.5) in the reciprocal axes of the cell that is given, where a distortion would double the primitive cell, the phonons are merely interpolated, so an instability there could be missed."]}, "run_times": {"this_property": ["Our DFT code, r²SCAN single point, 2 runs (5 atoms): 6 s (96 k-points) and 17 s (864 k-points) on 4 vCPUs (AMD EPYC).", "Our DFT code, r²SCAN relaxation (5 atoms, 432 k-points, 2 steps): 16 s on 4 vCPUs (Intel Xeon).", "Our DFT code, r²SCAN DFPT electron–phonon coupling with its ground state, Boltzmann resistivity and Eliashberg equations (5 atoms, 432 k-points, 16-point q-mesh, 8,192-point fine k- and q-mesh): 76 min on 60 vCPUs (Intel Xeon).", "Together these used 76 vCPU-hours."]}}